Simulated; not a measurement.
{"compound": "Nd(ptac)3(bipy)", "formula": "C34H38F9N2NdO6", "g_per_mol": 885.9, "ligands_with_charges_guessed_from_their_bond_lengths": {"ptac": "CC(C)(C)C(=O)C=C([O-])C(F)(F)F, bound by 2 O", "bipy": "c1ccnc(c1)-c1ccccn1, bound by 2 N"}, "crystal": "The start is a measured structure (at 180 K, Xu et al., 2018, doi:10.1039/c7dt04351a; COD 7045184). As it's used here, it's in P-1 and is made of molecules, with 2 C34H38F9N2NdO6 in a primitive cell.", "method": "Plane-wave PAW DFT in VASP 6.6.1, at 520 eV, without spin–orbit coupling. rev-vdW-DF2 relaxed the crystal, with its cell and in its starting symmetry unless a mode at Γ proved clearly unstable, and the free molecule. r²SCAN-D4, r²SCAN+rVV10 and, in all but the dearest crystals, PBE0-D4 are single points on those structures. The compound is taken to stay this crystal and to evaporate whole: melting, other crystal forms, the loss of a ligand and decomposition weren't calculated, so a value doesn't show that it can be sublimed. Each molecule is in a cube that keeps it over 9 Å from its images, with a dipole correction. The crystal's k-mesh is 2×2×1 for its energies, in a primitive cell of 9.4×12.2×17.5 Å, and repeats over at least 10.5 Å for its relaxation. PBE0's exact exchange is cut off at 7 Å in both phases. No larger or smaller molecule was tried in the vapour. Its vibrations weren't calculated, so it has no vapour pressure, and the crystal's stability is untested.", "known_errors": ["In a check against measurements, rev-vdW-DF2 met our marks for enthalpies and temperatures, but missed our mark for changes between like compounds. They're mostly halides, carbonyls, cyclopentadienyls and β-diketonates, with no amide or alkoxide. Some vibrations, single points and gases' shapes were redone after its first scores.", "On 69 measured crystals the enthalpy's mean error was 13% in rev-vdW-DF2, 13% in r²SCAN-D4, 19% in r²SCAN+rVV10 and 11% in PBE0-D4, with biases of +8%, +3%, +17% and +3%. Part of that is the measurements', as two of one compound differ by 13% on average, in the 39 that have several. In rev-vdW-DF2 the change between 92 like pairs was off by 14 kJ/mol (81% of its mean size), with the right sign in 40 of the 53 changes of 10 kJ/mol or more.", "On 29, the kelvins at which a measured pressure is reached were off by 8%, 12%, 8% and 12%, in that order of methods, and the pressures by a mean 1.0, 1.6, 1.0 and 1.7 powers of ten. For the 16 metal-organics, hypothetical packings included, log10 of the calculated pressure over the measured one averaged +1.2, +1.9, +0.1 and +2.4, and 9 M(acac)3's entropies of sublimation were 12 to 20% too high, which r²SCAN+rVV10's high enthalpies offset.", "Hypothetical packings were off by 24% in 25 enthalpies and 15% in 6 temperatures, in rev-vdW-DF2. The worst temperature, ZrBr4's, was off by -44%.", "A second DFT program, our DFT code, repeated 44 early crystals' static energies on the same structures. It differed by a mean 1.5% in r²SCAN+rVV10, but was always lower in rev-vdW-DF2: by 4 to 7% for compounds with carbon, and by up to 18% for halides.", "In small crystals, 680 eV (six tested) or finer grids (five) moved the static energies by 0.6% at most. Another 3 Å on the least vacuum and the mesh's least repeat (eleven) moved them by up to 0.3%, or 2% in SbI3. A larger cell for the vibrations moved six crystals' entropies by up to 1.6%, and their lowest optical modes by up to 7%, but in 39 whose first cell had forces of over 0.04 eV/Å it moved the entropy by up to 6%, and in 17 of those a low mode by 10 to 58%. ", "For a random 30 early molecules of over 35 atoms, a longer search of the gas's shapes, from another seed, gained at most 0.6 kJ/mol (0.3% of the static energy). "], "spin": {"net_unpaired_electrons": "0", "about": "No other spin of the crystal's own molecule was calculated. The 4f shell of Nd is held in the core, and isn't counted."}, "sublimation": [{"change": "Nd(ptac)3(bipy), crystal → Nd(ptac)3(bipy), gas", "static_energy_kJ_per_mol": {"rev-vdW-DF2": 212.8, "r²SCAN-D4": 196.6, "r²SCAN+rVV10": 230.7, "PBE0-D4": 186.5, "range": "44.2 kJ/mol, 21% of their mean size"}, "enthalpy_at_298_K_kJ_per_mol_guessed_as_2RT_less": {"rev-vdW-DF2": 207.8, "r²SCAN-D4": 191.6, "r²SCAN+rVV10": 225.8, "PBE0-D4": 181.6, "range": "44.2 kJ/mol, 22% of their mean size"}}], "parts_of_the_first_static_energy_kJ_per_mol": {"parting_the_rigid_molecules_in_rev-vdW-DF2": 229.9, "their_relaxing_in_the_gas_in_rev-vdW-DF2": -17.1, "the_D4_term_of_r²SCAN-D4": 117.3, "the_D4_term_of_PBE0-D4": 189.9}, "in_rev-vdW-DF2": {"mean_bonds_Å": {"measured": {"Nd–O": 2.401, "Nd–N": 2.63}, "relaxed_crystal": {"Nd–O": 2.419, "Nd–N": 2.632}, "gas": {"Nd–O": 2.411, "Nd–N": 2.647}}, "crystal": {"density_g_per_cm3": 1.576, "short_contacts_between_molecules_Å": {"O···H": 2.41, "C···H": 2.69, "C···C": 3.35, "Nd···C": 4.09}, "space_group": "P-1", "hall_symbol": "-P 1", "cell_Å_and_degrees": [9.435, 12.198, 17.527, 99.602, 103.633, 102.026], "fractional_sites": "Nd 0.0544 0.5426 0.2550; F 0.2596 0.1222 0.2003; F 0.3609 0.2528 0.3139; F 0.4018 0.2900 0.2014; F 0.5791 0.8175 0.4301; F 0.5002 0.7002 0.5025; F 0.4907 0.8803 0.5297; F 0.3692 0.8980 0.1255; F 0.4405 0.8833 0.2512; F 0.4857 0.7660 0.1557; O 0.1968 0.3999 0.2438; O 0.2599 0.6467 0.3766; O 0.2438 0.6630 0.2099; O 0.8869 0.3624 0.1760; O 0.0181 0.7287 0.3018; O 0.9303 0.5883 0.1330; N 0.0161 0.4337 0.3706; N 0.7996 0.5221 0.2922; C 0.9758 0.3083 0.4866; C 0.5391 0.5312 0.3388; C 0.1111 0.3266 0.4657; C 0.5669 0.5789 0.2752; C 0.8620 0.3541 0.4492; C 0.6411 0.4766 0.3773; C 0.0153 0.2164 0.1841; C 0.2443 0.8442 0.3955; C 0.1027 0.7393 0.1076; C 0.1255 0.3894 0.4072; C 0.6989 0.5725 0.2542; C 0.8855 0.4178 0.3917; C 0.7708 0.4726 0.3523; C 0.1583 0.2904 0.2193; C 0.3106 0.7541 0.4079; C 0.2305 0.7332 0.1638; C 0.8822 0.2562 0.1644; C 0.0973 0.8272 0.3434; C 0.9575 0.6629 0.0920; C 0.2943 0.2374 0.2331; C 0.4700 0.7886 0.4681; C 0.3809 0.8210 0.1736; C 0.7261 0.0549 0.0825; C 0.6170 0.2256 0.0795; C 0.6736 0.1541 0.2073; C 0.8971 0.9068 0.3815; C 0.9466 0.9183 0.2482; C 0.1306 0.0454 0.3752; C 0.8455 0.7814 0.9980; C 0.6765 0.6300 0.0399; C 0.8311 0.5711 0.9495; C 0.7255 0.1714 0.1316; C 0.0213 0.9263 0.3377; C 0.8280 0.6638 0.0205; H 0.9587 0.2595 0.5320; H 0.4386 0.5370 0.3580; H 0.2041 0.2932 0.4938; H 0.4878 0.6207 0.2430; H 0.7560 0.3411 0.4653; H 0.6201 0.4387 0.4269; H 0.0066 0.1247 0.1690; H 0.3078 0.9306 0.4295; H 0.1164 0.8046 0.0727; H 0.2292 0.4053 0.3884; H 0.7274 0.6098 0.2056; H 0.7697 0.0650 0.0302; H 0.6097 0.9997 0.0596; H 0.7933 0.0084 0.1188; H 0.6527 0.2410 0.0259; H 0.6121 0.3082 0.1137; H 0.5027 0.1668 0.0591; H 0.5595 0.0954 0.1889; H 0.6700 0.2368 0.2423; H 0.7501 0.1166 0.2468; H 0.8157 0.8224 0.3543; H 0.8351 0.9740 0.3771; H 0.9462 0.9115 0.4461; H 0.8836 0.9845 0.2436; H 0.8676 0.8334 0.2196; H 0.0320 0.9328 0.2149; H 0.1763 0.0589 0.4410; H 0.0702 0.1119 0.3640; H 0.2258 0.0591 0.3487; H 0.8588 0.8506 0.0504; H 0.9421 0.8033 0.9733; H 0.7435 0.7795 0.9512; H 0.6691 0.6951 0.0896; H 0.6605 0.5463 0.0567; H 0.5835 0.6239 0.9865; H 0.7384 0.5652 0.8959; H 0.8166 0.4862 0.9650; H 0.9388 0.5920 0.9340"}, "gas": {"Nd(ptac)3(bipy)": {"search": "The learned potential OrbMol-v2 relaxed 32 shaken starts, with any groups turned, and no other isomer tried. DFT relaxed the shape that it has in the crystal's start, and the potential's lowest. The first ended lower, by 0.4 kJ/mol.", "ligand_atoms_at_bonding_distance": "Nd has 2 N and 6 O", "dipole_D": 14.01, "structure_Å": "Nd 0.022 -0.048 -0.112; F 2.770 -5.136 0.750; F 1.167 -4.410 2.064; F 3.145 -3.451 2.103; F -1.091 -0.613 4.713; F -3.058 -1.114 3.874; F -2.761 0.793 4.924; F 3.181 4.157 2.374; F 1.298 3.400 3.216; F 3.119 2.171 3.304; O 1.283 -1.917 0.738; O -1.187 -0.311 1.947; O 1.423 1.262 1.336; O 0.845 -1.373 -1.980; O -1.335 1.920 0.228; O 1.203 1.553 -1.462; N -1.691 -2.060 -0.420; N -1.746 0.058 -2.061; C -3.000 -4.458 -0.937; C -3.272 0.175 -4.383; C -2.277 -4.292 0.241; C -2.524 1.278 -3.976; C -3.075 -3.402 -1.842; C -3.251 -0.981 -3.608; C 1.795 -3.362 -1.117; C -2.083 1.859 2.474; C 2.298 3.061 0.002; C -1.637 -3.072 0.457; C -1.778 1.172 -2.804; C -2.413 -2.202 -1.553; C -2.473 -1.015 -2.443; C 1.726 -2.993 0.226; C -1.762 0.523 2.714; C 2.009 2.376 1.185; C 1.375 -2.512 -2.174; C -1.876 2.498 1.226; C 1.920 2.593 -1.279; C 2.218 -4.005 1.282; C -2.169 -0.091 4.069; C 2.419 3.031 2.521; C 2.176 -4.311 -3.833; C 2.458 -1.859 -4.304; C 0.164 -2.889 -4.309; C -3.425 3.899 -0.106; C -1.125 4.745 0.473; C -2.900 4.630 2.238; C 3.070 4.661 -2.287; C 1.197 3.510 -3.490; C 3.415 2.356 -3.227; C 1.555 -2.922 -3.647; C -2.338 3.946 0.988; C 2.402 3.307 -2.553; H -3.507 -5.401 -1.152; H -3.872 0.213 -5.294; H -2.198 -5.087 0.983; H -2.514 2.205 -4.550; H -3.645 -3.520 -2.764; H -3.841 -1.845 -3.911; H 2.228 -4.330 -1.350; H -2.561 2.409 3.278; H 2.857 3.987 0.086; H -1.059 -2.887 1.365; H -1.174 2.003 -2.434; H 3.183 -4.371 -3.394; H 2.268 -4.528 -4.908; H 1.552 -5.101 -3.385; H 3.461 -1.854 -3.848; H 2.019 -0.858 -4.186; H 2.570 -2.075 -5.379; H 0.254 -3.128 -5.381; H -0.287 -1.891 -4.208; H -0.511 -3.629 -3.848; H -3.037 3.423 -1.018; H -3.752 4.922 -0.353; H -4.305 3.330 0.235; H -1.435 5.771 0.219; H -0.697 4.270 -0.421; H -0.336 4.803 1.240; H -3.803 4.124 2.614; H -3.180 5.667 1.993; H -2.156 4.667 3.049; H 2.389 5.358 -1.773; H 3.984 4.557 -1.682; H 3.359 5.120 -3.245; H 0.435 4.155 -3.022; H 0.736 2.544 -3.741; H 1.527 3.994 -4.423; H 3.758 2.789 -4.180; H 2.951 1.379 -3.428; H 4.295 2.198 -2.584"}}}, "run_times": ["r²SCAN single point on a molecule, to choose its spin, in VASP (90 atoms): 177 s on 32 vCPUs (AMD EPYC).", "rev-vdW-DF2 relaxation of a crystal and its cell in VASP (180 atoms): 4,666 s on 16 vCPUs (AMD EPYC).", "single points on a crystal, up to r²SCAN+rVV10, in VASP (180 atoms): 1,274 s on 16 vCPUs (Intel Xeon).", "single points on a crystal, up to PBE0, in VASP (180 atoms): 4,983 s on 32 vCPUs (Intel Xeon).", "rev-vdW-DF2 single point on a molecule in its crystal's shape, in VASP (90 atoms): 256 s on 32 vCPUs (AMD EPYC).", "a search of a molecule's shapes, with the learned potential OrbMol-v2 (90 atoms): 482 s on 8 vCPUs (AMD EPYC).", "rev-vdW-DF2 relaxation of a molecule in VASP, 2 runs (90 atoms): 4,096 to 6,611 s each on 32 vCPUs (Intel Xeon).", "single points on a molecule, up to r²SCAN+rVV10, in VASP (90 atoms): 1,065 s on 32 vCPUs (Intel Xeon).", "single points on a molecule, up to PBE0, in VASP (90 atoms): 2,833 s on 32 vCPUs (Intel Xeon)."]}